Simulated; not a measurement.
{"formula": "Sc6CuAu5", "space_group": "Cmmm", "property": "orbital make-up of the electronic states", "method": {"name": "r²SCAN, with Löwdin's projections of the states", "program": "our DFT code", "known_error": "In our tests on 61 crystals, our DFT code and VASP agreed within 0.05 eV on a centre and 1 point on a share nine times in ten, but another choice of orbitals often changes a share by 10 to 60% of itself, and typically moves a centre by 0.1 eV, or by 0.3 for an early metal's d and 0.7 for a metal's p."}, "notes": ["Our DFT code projects the states on free atoms' orbitals, made orthogonal by Löwdin's method, and our own script averages over energy, so counts and shares are approximate.", "A shell's centre is the mean energy of the middle 80% of its filled states, over all its element's atoms, and its marks are the means around their 10% and 90% points. Its count includes its share of the bonds, so a formally empty shell has one too.", "Energies are from the Fermi level, and states are counted down to −12 eV, or −17 for Sc 3d. A shell may have gaps between its marks, so its centre is a mean and needn't be a level. Weight in a distant band can pull a mark far out, and the centre too.", "Densities of states are of both spins, and are converged to about 5%, except beside narrow peaks and in dips. Those at the Fermi level are averaged over about 0.1 eV, so beside a steep edge they take in its tail.", "The rest of the states lies in shells that aren't named, such as most elements' outer s, or in no orbital, as between the atoms. Most metals' empty p shells aren't projected on, so their neighbours' counts and shares take in part of that weight.", "The d shell of Sc is wide enough to take in part of the neighbours' states, so its weight in the filled states and at the Fermi level can be too high.", "These states are calculated without spin–orbit coupling, which would split Au 5d."], "values": {"filled_shells": {"Sc 3d": {"electrons_per_atom": 1.9, "centre_eV": -2.35, "lower_mark_eV": -5.7, "upper_mark_eV": -0.3}, "Cu 3d": {"electrons_per_atom": 9.7, "centre_eV": -3.05, "lower_mark_eV": -3.5, "upper_mark_eV": -2.6}, "Au 5d": {"electrons_per_atom": 9.6, "centre_eV": -5.29, "lower_mark_eV": -6.0, "upper_mark_eV": -4.2}}, "states_at_the_fermi_level_per_eV_per_atom": 0.61, "mean_states_per_eV_per_atom_in_ranges_from_the_fermi_level": {"−1.5 to 0 eV": 0.57, "−0.3 to 0 eV": 0.59, "0 to 0.3 eV": 0.65, "0 to 1.5 eV": 1.08}, "shares_at_the_fermi_level_percent": {"Sc 3d": 63, "Au 5d": 6, "Cu 3d": 2, "the rest": 30}, "states_at_the_fermi_level_per_eV_per_atom_of_its_element": {"Sc 3d": 0.77, "Cu 3d": 0.13, "Au 5d": 0.086}}, "structure": {"cell": {"a": 4.736, "b": 14.32, "c": 6.738}, "sites": [["Sc", "4k", 0, 0, 0.2506], ["Sc", "8n", 0, 0.335, 0.2454], ["Cu", "2b", 0.5, 0, 0], ["Au", "2c", 0.5, 0, 0.5], ["Au", "4i", 0, 0.155, 0], ["Au", "4j", 0, 0.1733, 0.5]], "relaxed_in": "r²SCAN", "starting_structure": "a calculated one from the Alexandria database"}, "ground_state": {"method": "r²SCAN", "program": "our DFT code", "energy_above_hull_meV_per_atom": 3, "magnetic_order": "none"}, "notes_on_the_results": {"notes": ["Within 1.5 eV of the Fermi level the density of states, per eV and atom and averaged over about 0.1 eV, is highest (1.63) at +0.70 eV. It stays above half of that from +0.33 to +0.93 eV. Within 1.5 eV of the Fermi level it is lowest (0.29) at the lower end of that range."]}, "run_times": {"this_property": ["Our DFT code, r²SCAN single point with density of states (12 atoms, 384 k-points, 2,250-point k-mesh for the density of states): 52 s on 16 vCPUs (AMD EPYC)."]}}